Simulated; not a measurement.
{"film": "amorphous In–Ga–Zn oxide (In:Ga:Zn = 2:2:1)", "defect": "one added H", "series": "Added H atoms in amorphous In–Ga–Zn oxide (In:Ga:Zn = 2:2:1), from site to site", "method": "Plane-wave PAW DFT in our DFT code, at the one k-point (¼, ¼, ¼) and at the film's own fixed lattice. r²SCAN found the structures, with the middle of a smooth cutoff at 330 eV in the searches and then at 540 eV. HSE06, DD-PBE0 and HISS are single points at those structures, at 510 eV. DD-PBE0 has 1/ε∞ = 0.278 of exact exchange, by the film's calculated ε∞, and HISS is a double range-separated hybrid. An even number of electrons was relaxed without spin, and then tested for a lower magnetic state in r²SCAN, but in the hybrids only at saddles with a narrow gap. \"HSE06, relaxed\" is no single point, but has each structure converged again in HSE06. At each charge DFT relaxed starting structures about the site, and for a full shell that stayed there a learned potential proposed more. The lowest form at the site was taken, which needn't be the lowest in the cell. Where hops were searched, it then settled, step by step, into any lower minimum that it reaches with its electrons kept, either over less than 0.2 eV or, if that minimum is no hop away, by a way no higher than its lowest hop. Values are for the settled form unless they say otherwise. H was searched throughout one sphere, of radius 3.5 Å about an O, so its forms lie at different places. At +1 it's a hydroxyl. At −1 it was searched as H⁻ on metal, and separately as a hydroxyl beside two electrons that metals trap within 4.2 Å of the H, and a level takes the lower of those in each method unless it says otherwise. That second search mostly began by drawing two metals together as the O between them made way. It had no learned potential, hops or settling, so how fast its form arises is unknown, and charge 0 wasn't started from it. A formation energy has the Fermi level at the conduction edge, counts O from ½O₂ and H from ½H₂ at rest, and has Kumagai and Oba's correction for a charge's images. A level (q/q′) is the Fermi level at which those charges tie. Levels are counted from the same method's conduction edge in the perfect cell, with its atoms at rest, so a negative one is in the gap and a positive one in the band. That edge is at Γ, from a 2×2×2 mesh. Electrons that spread over more than a quarter of the atoms are the band's, and give no value. Atoms' shares and charges, lengths and harmonic wavenumbers are r²SCAN's. A free energy adds the ideal gas and three modes for each atom that comes or goes, and no other change in the film's vibrations or edges. To see whether the glass itself had relaxed, each full shell's form was undone, with any missing O put back in the best of up to 25 holes. A form one hop away wasn't, and may include such a gain. It's the end of one of the lowest few hops, and others may end lower. In, Ga and Zn count as bonded to O within 2.65, 2.35 and 2.5 Å, and to H within 2.45, 2.2 and 2.25. A bond to O is broken or made if it passes that by 0.15 Å on both sides. Coordinates are in Å from the O, the vacant site, the H or the middle of two H.", "film's_making": "The film is modelled by 8 cubic, periodic and stoichiometric cells of 168 atoms, with no surface and no hydrogen of their own. A learned potential cooled each from a melt, at 10 K/ps from 1,900 to 700 K, at no pressure. r²SCAN relaxed the cells to zero pressure, though a cube keeps a shear stress of about 1 GPa, and aged them: it put a vacancy (neutral, and +2) or a proton at each O, or a hydride beside each metal atom, relaxed, undid that and relaxed again, and kept any form that was over 0.04 eV lower with no O–O or metal–metal bond. A wider search can still find lower ones. A sputtered or ALD film isn't made so, and its structure may differ.", "known_errors": "At 34 sites r²SCAN's search was repeated with twice the effort and another seed. Of their 60 forms, 49 kept their energy within 0.05 eV. Seven came out lower, by up to 0.4 eV (about 30% of r²SCAN's gap), and four higher, by up to 0.75. Forms in five compositions were relaxed again in cells eight times as large, in r²SCAN at the lower cutoff and with no new search. Some bare vacancies then gave their electrons to the band, and fell by 0.4 to 1.5 eV (30% of r²SCAN's gap or more), so the small cell can hold forms that a film wouldn't. They were all three neutral ones whose filled level lay within 0.3 eV of the conduction edge, three of 13 from there to 0.7, and seven of nine at +1 within 0.6, but none of 13 deeper forms. With electrons kept at the defect, 39 levels moved by 0.05 eV (root mean square; 4% of that gap), and 81 formation energies by 0.06, but 20 others, in which more than five atoms move over 0.5 Å, by 0.18 (15%). At the same structures, 16 r²SCAN levels differed in VASP by 0.04 eV, and 40 formation energies by 0.07 (root mean squares; 3 and 5% of the gap). From each method's conduction edge, 29 levels lay on average 0.57 eV higher in r²SCAN than in the RPA with G₀W₀'s edge, and 0.40 higher in HSE06 (19 and 14% of G₀W₀'s gap). DD-PBE0's and HISS's differed from the RPA's by 2 and 5% of it (root mean squares), though their gaps are 17% wider. Those tests were made before the hydroxyl was searched at −1. With about twice the starts its energy stayed within 0.05 eV at 17 of 24 sites, fell at six, by up to 0.3 eV (about 25% of r²SCAN's gap), and rose at one, by 0.4. A site then also starts from the whole cell's other minima, which lowered about one in eight, by a median of 0.3 eV and up to 1.2. Others may be missed by as much. In cells eight times as large, 20 forms with two electrons trapped beside one H were relaxed again too. Five of the nine whose filled level lay over r²SCAN's conduction edge or within 0.3 eV of it gave them to the band, but none of 11 deeper ones. With their electrons kept, their levels moved by 0.05 eV (root mean square; 3% of r²SCAN's gap). With the hydroxyl, 13 r²SCAN levels differed in VASP by 0.02 eV (2% of the gap), and 11 lay on average 0.57 eV over the RPA's, HSE06's 0.36 over, DD-PBE0's 0.04 under and HISS's 0.06 over (19, 12, 1 and 2% of G₀W₀'s gap). The correction for images puts its whole charge at the H, which by a model of two point charges lowers its level by about 0.02 eV.", "lab_check": "We found no measured thermodynamic level or formation energy of this defect in an amorphous film, so those and their trends with composition are unchecked. r²SCAN and HSE06 make H a shallow donor in crystalline ZnO, In₂O₃ and β-Ga₂O₃, as H or muonium is observed to be, while DD-PBE0 and HISS put its (+1/−1) level 0.3 eV under β-Ga₂O₃'s conduction edge. In dense amorphous InGaZnO₄ each method makes the lowest H⁺ stabler than the lowest H⁻ up to the conduction edge, in all eight cells, and in HSE06 no neutral atom was stable at any of 58 sites, as measured carriers and muons imply. A hydroxyl beside two trapped electrons, which was searched after that check, is stabler than the cell's lowest H⁺ at the edge in one of them in DD-PBE0 and HISS, and in none in r²SCAN or HSE06. With no bar set, H⁻'s filled level there (at the 50 or so sites where it stood out from the valence band) was on average 27% shallower in HSE06 than a measured state that grows with H but may be OH's, and 3 to 6% deeper in HISS and DD-PBE0. Five of hydrogen's harmonic wavenumbers in crystalline ZnO and In₂O₃ were 5.3% from measured ones in r²SCAN (root mean square, with the stretches' anharmonicity taken out), which just misses our bar of 5%. HSE06's gap of amorphous InGaZnO₄ is 21% under measured ones, and DD-PBE0's and HISS's are 8 to 9% over.", "cell": {"atoms": "In28 Ga28 Zn14 O98", "side_Å": 12.85, "film's_density_g/cm³": 5.88}, "site": "cell 7, site 162, an O that was chosen at random, apart from its cell's others", "cell's_gap_eV": {"r²SCAN": 1.27, "HSE06": 2.4, "DD-PBE0": 3.38, "HISS": 3.34, "HSE06, relaxed": 2.41}, "calculated_static_permittivity_in_the_correction": 12.5, "charges": [{"charge": "+1", "starting_structures": "61, of which 11 went to another place or bonding", "hydrogen_is": "a hydroxyl", "hydrogen": [{"nearest_O_Å": 0.98, "next_O_Å": 2.03, "between_those_O_Å": 2.79, "nearest_O's_metals": "Ga at 1.93 Å (4 O), Zn at 2.05 Å (4 O), In at 2.24 Å (6 O)", "Bader_charge_e": 0.62}], "from_the_chosen_site_Å": 2.27, "film's_change": {"furthest_move": "Zn by 0.66 Å", "move_over_0.5_Å": "1 Zn and 2 Ga", "bonds_broken": "1 Ga–O and 1 Zn–O", "bonds_made": "2 Ga–O"}, "atoms_within_3.5_Å_xyz": "H 0.00 0.00 0.00; O -0.39 0.56 0.70; O 1.40 0.32 -1.43; O -1.67 -0.80 -1.25; Ga -0.35 2.38 0.04; O 0.73 -2.32 -0.65; Zn 0.73 0.52 2.41; In -2.56 0.03 0.85; Ga 2.77 0.56 -0.22; In -0.28 0.48 -2.82; O -1.03 2.13 -1.68; Ga -1.06 -2.58 -1.13; O 0.76 -1.36 2.64; Ga 1.96 -1.52 -1.95; O 2.70 0.64 1.70; O 1.34 2.98 0.21", "H's_wavenumbers_cm⁻¹": [3488, 954, 853], "formation_energy_eV": {"r²SCAN": -0.98, "HSE06": -0.73, "DD-PBE0": -0.32, "HISS": -0.31, "HSE06, relaxed": -0.69}, "of_which_the_images'_correction_in_r²SCAN_eV": 0.09, "to_add_for_a_free_energy_eV": {"for its H, against 0.05 bar of H₂": {"100 °C": 0.45}}}, {"charge": "0", "searched_without": "any start from the hydroxyl beside trapped electrons, which with one electron may be a form too, and the lowest", "starting_structures": "2, of which 1 gave electrons to the conduction band", "hydrogen_is": "H on metal", "hydrogen": [{"nearest_O_Å": 2.219, "its_metals": "Zn at 2.03 Å (4 O), Zn at 2.06 Å (4 O)", "Bader_charge_e": -0.06}], "from_the_chosen_site_Å": 4.03, "film's_change": {"furthest_move": "Zn by 0.95 Å", "move_over_0.5_Å": "2 Zn and 4 Ga", "bonds_broken": "3 Ga–O and 2 Zn–O", "bonds_made": "3 Ga–O and 1 Zn–O"}, "formation_energy_eV": {"r²SCAN": 2.18, "HSE06": 2.41, "DD-PBE0": 2.42, "HISS": 2.47, "HSE06, relaxed": 2.4}}, {"charge": "−1", "searched_as": "H⁻ on metal", "starting_structures": "45, of which 11 went to another place or bonding and 17 gave electrons to the conduction band", "hydrogen_is": "H on metal", "hydrogen": [{"nearest_O_Å": 2.336, "its_metals": "Ga at 1.66 Å (4 O), Zn at 1.81 Å (4 O)", "Bader_charge_e": -0.43}], "from_the_chosen_site_Å": 3.63, "film's_change": {"furthest_move": "Ga by 0.57 Å", "move_over_0.5_Å": "1 Ga", "bonds_broken": "1 Ga–O", "bonds_made": "1 Ga–O"}, "atoms_within_3.5_Å_xyz": "H 0.00 0.00 0.00; Ga -1.54 0.42 -0.46; Zn 0.49 -1.28 -1.18; O -1.45 -1.68 -0.73; O -0.72 2.09 -0.88; O 1.43 0.34 -2.01; O -1.95 0.65 1.45; O 0.65 -0.92 2.50; Zn -1.30 -1.12 2.14; O 1.73 -2.23 -0.05; O 0.80 2.11 1.85; Ga 0.92 2.11 -1.91; Ga 2.15 -1.54 1.55; Zn 3.03 -0.01 -0.93; Ga -0.94 2.00 2.28; O 3.20 -0.11 1.06; O -2.90 0.30 -1.76", "H's_wavenumbers_cm⁻¹": [1509, 1170, 859], "highest_filled_Kohn–Sham_level_with_over_8%_on_H,_where_near_or_over_the_valence_edge_eV": {"r²SCAN": -0.65, "HSE06": -1.49, "DD-PBE0": -2.42, "HISS": -2.24, "HSE06, relaxed": -1.58}, "formation_energy_eV": {"r²SCAN": 2.09, "HSE06": 1.99, "DD-PBE0": 1.58, "HISS": 1.7, "HSE06, relaxed": 1.95}, "of_which_the_images'_correction_in_r²SCAN_eV": 0.11, "a_lower_form_one_hop_away": {"hop": "H moves among the metals", "barrier_in_r²SCAN_eV": 0.36, "formation_energy_eV": {"r²SCAN": 1.54, "HSE06": 1.35, "DD-PBE0": 0.92, "HISS": 0.89, "HSE06, relaxed": 1.31}}, "to_add_for_a_free_energy_eV": {"for its H, against 0.05 bar of H₂": {"100 °C": 0.34, "250 °C": 0.46}}}, {"charge": "−1", "searched_as": "a hydroxyl beside two trapped electrons", "starting_structures": "96, of which 52 gave electrons to the conduction band, 15 went to another place or bonding and 3 trapped their charge elsewhere in the film", "hydrogen_is": "a hydroxyl", "hydrogen": [{"nearest_O_Å": 0.98, "next_O_Å": 1.79, "between_those_O_Å": 2.66, "nearest_O's_metals": "In at 2.15 Å (5 O), In at 2.22 Å (7 O)", "Bader_charge_e": 0.61}], "trapped_electrons": {"of_the_highest_filled_level": "In with 4 O has 22% (and gains 0.70 e), Zn with 3 O has 19% (and gains 0.38 e)", "closest_of_those_metals": "In–Zn at 2.61 Å, against 3.29 in the perfect film"}, "from_the_chosen_site_Å": 3.01, "film's_change": {"furthest_move": "O by 1.42 Å", "move_over_0.5_Å": "2 O and 1 In", "bonds_broken": "4 In–O and 1 Zn–O", "bonds_made": "3 In–O"}, "atoms_within_3.5_Å_xyz": "H 0.00 0.00 0.00; O 0.28 -0.77 0.53; O -0.81 1.60 0.05; Zn -0.02 1.56 1.84; In -1.42 -1.96 1.13; O 0.20 -1.68 -2.08; In 1.58 -2.27 -0.47; O 2.09 1.67 0.86; O 0.93 1.31 -2.38; Ga 2.16 1.62 -1.06; O 2.67 -0.24 -1.28; In -2.84 1.12 -0.04; O -2.14 0.24 -2.17; Ga -1.63 -1.55 -2.11; Zn 2.83 -0.01 1.62; O -3.08 -0.71 0.84; Ga 1.49 -0.50 -2.95; Ga -0.79 3.30 -0.69", "H's_wavenumbers_cm⁻¹": [3411, 1028, 824], "trapped_electrons'_Kohn–Sham_level_eV": {"r²SCAN": -0.31, "HSE06": -0.91, "DD-PBE0": -1.76, "HISS": -1.41, "HSE06, relaxed": -1.08}, "formation_energy_eV": {"r²SCAN": 0.98, "HSE06": 0.76, "DD-PBE0": 0.36, "HISS": 0.48, "HSE06, relaxed": 0.71}, "of_which_the_images'_correction_in_r²SCAN_eV": 0.12, "to_add_for_a_free_energy_eV": {"for its H, against 0.05 bar of H₂": {"100 °C": 0.44}}, "relaxed_at_+1,_in_r²SCAN_at_the_lower_cutoff": {"over_the_form_given_at_+1_eV": 0.47, "film's_furthest_atom_from_its_first_place_Å": 1.32}}], "level_(+1/−1)_from_the_conduction_edge_eV": {"r²SCAN": 0.98, "HSE06": 0.74, "DD-PBE0": 0.34, "HISS": 0.4, "HSE06, relaxed": 0.7}, "that_level_with_each_form_at_−1_eV": {"searched as H⁻ on metal": {"r²SCAN": 1.53, "HSE06": 1.36, "DD-PBE0": 0.95, "HISS": 1.01, "HSE06, relaxed": 1.32}, "searched as a hydroxyl beside two trapped electrons": {"r²SCAN": 0.98, "HSE06": 0.74, "DD-PBE0": 0.34, "HISS": 0.4, "HSE06, relaxed": 0.7}}, "that_level_with_the_lower_forms_one_hop_away_eV": {"r²SCAN": 0.98, "HSE06": 0.74, "DD-PBE0": 0.34, "HISS": 0.4, "HSE06, relaxed": 0.7}, "stable_charge_at_the_conduction_edge,_before_any_hop": {"r²SCAN": "+1", "HSE06": "+1", "DD-PBE0": "+1", "HISS": "+1", "HSE06, relaxed": "+1"}, "those_methods_agree_on_it": true, "notes": ["In the first form at −1, it settled outside the places or the bonding that were searched, and the values are for where it went."], "note_on_the_runs": "A run of rough relaxations has up to four, with the time of all and the steps of the longest.", "run_times": ["rough r²SCAN relaxations of a search, in our DFT code, 35 runs (168 to 169 atoms): 53 to 960 s each on 8 vCPUs (AMD EPYC, Intel Xeon).", "relaxations with a learned potential, and not DFT, 2 runs (169 atoms): 7 to 8 s each on one shared H100.", "r²SCAN relaxation and single point, in our DFT code, 6 runs (168 to 169 atoms): 260 to 332 s each on 8 vCPUs (AMD EPYC, Intel Xeon).", "single points in HSE06, DD-PBE0, HISS, with the search for lower states, in our DFT code, 4 runs (168 to 169 atoms): 37 to 77 s each on one H200.", "HSE06 relaxation and single point, in our DFT code, 4 runs (168 to 169 atoms): 22 to 38 s each on one H200.", "r²SCAN force constants by finite differences, in our DFT code, 3 runs (169 atoms): 244 to 710 s each on 8 vCPUs (AMD EPYC, Intel Xeon).", "the molecule H₂ in each method, in our DFT code (2 atoms): 50 s on one H200.", "rough r²SCAN relaxations of a search, in our DFT code, 26 runs (168 to 169 atoms): 178 to 3,249 s each on 4 vCPUs (AMD EPYC, Intel Xeon).", "single points in HSE06, DD-PBE0, HISS, with the search for lower states, in our DFT code (169 atoms): 54 s on one H100.", "HSE06 relaxation and single point, in our DFT code (169 atoms): 28 s on one H100.", "r²SCAN relaxation and single point, in our DFT code (168 atoms): 15 s on one H200.", "single points in r²SCAN, HSE06, DD-PBE0, HISS, with the search for lower states, in our DFT code (168 atoms): 126 s on one H200.", "single points in HSE06, with the search for lower states, in our DFT code (168 atoms): 37 s on one H200."]}